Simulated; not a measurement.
{"formula": "Sc3Ga3Si", "space_group": "Imm2", "property": "orbital make-up of the electronic states", "method": {"name": "r²SCAN, with Löwdin's projections of the states", "program": "our DFT code", "known_error": "In our tests on 61 crystals, our DFT code and VASP agreed within 0.05 eV on a centre and 1 point on a share nine times in ten, but another choice of orbitals often changes a share by 10 to 60% of itself, and typically moves a centre by 0.1 eV, or by 0.3 for an early metal's d and 0.7 for a metal's p."}, "notes": ["Our DFT code projects the states on free atoms' orbitals, made orthogonal by Löwdin's method, and our own script averages over energy, so counts and shares are approximate.", "A shell's centre is the mean energy of the middle 80% of its filled states, over all its element's atoms, and its marks are the means around their 10% and 90% points. Its count includes its share of the bonds, so a formally empty shell has one too.", "Energies are from the Fermi level, and states are counted down to −17 eV. A shell may have gaps between its marks, so its centre is a mean and needn't be a level. Weight in a distant band can pull a mark far out, and the centre too.", "Densities of states are of both spins, and are converged to about 5%, except beside narrow peaks and in dips. Those at the Fermi level are averaged over about 0.1 eV, so beside a steep edge they take in its tail.", "The rest of the states lies in shells that aren't named, such as most elements' outer s, or in no orbital, as between the atoms. Most metals' empty p shells aren't projected on, so their neighbours' counts and shares take in part of that weight.", "The d shell of Sc is wide enough to take in part of the neighbours' states, so its weight in the filled states and at the Fermi level can be too high."], "caution": "The crystal's structure or ground state is in some doubt; see the notes after the results.", "structure": {"cell": {"a": 3.913, "b": 3.91, "c": 17.302}, "sites": [["Sc", "2a", 0, 0, 0], ["Sc", "2a", 0, 0, 0.3716], ["Sc", "2b", 0, 0.5, 0.1806], ["Ga", "2a", 0, 0, 0.535], ["Ga", "2a", 0, 0, 0.8351], ["Ga", "2b", 0, 0.5, 0.7517], ["Si", "2b", 0, 0.5, 0.6172]], "relaxed_in": "r²SCAN", "starting_structure": "a calculated one from the Alexandria database"}, "values": {"filled_shells": {"Sc 3d": {"electrons_per_atom": 1.8, "centre_eV": -1.57, "lower_mark_eV": -5.5, "upper_mark_eV": -0.2}, "Ga 4s": {"electrons_per_atom": 1.1, "centre_eV": -6.92, "lower_mark_eV": -9.9, "upper_mark_eV": -2.9}, "Ga 4p": {"electrons_per_atom": 2.5, "centre_eV": -2.84, "lower_mark_eV": -7.5, "upper_mark_eV": -0.7}, "Si 3p": {"electrons_per_atom": 3.1, "centre_eV": -3.59, "lower_mark_eV": -7.5, "upper_mark_eV": -1.4}}, "states_at_the_fermi_level_per_eV_per_atom": 0.54, "mean_states_per_eV_per_atom_in_ranges_from_the_fermi_level": {"−1.5 to 0 eV": 0.54, "−0.3 to 0 eV": 0.58, "0 to 0.3 eV": 0.57, "0 to 1.5 eV": 0.47}, "shares_at_the_fermi_level_percent": {"Sc 3d": 72, "Ga 4p": 17, "Si 3p": 3, "Ga 4s": 1, "the rest": 6}, "states_at_the_fermi_level_per_eV_per_atom_of_its_element": {"Sc 3d": 0.92, "Ga 4s": 0.019, "Ga 4p": 0.22, "Si 3p": 0.13}}, "ground_state": {"method": "r²SCAN", "program": "our DFT code", "energy_above_hull_meV_per_atom": 70, "magnetic_order": "ferromagnetic", "kind_of_order_is_decided_in_this_method": false}, "notes_on_the_results": {"notes": ["Within 1.5 eV of the Fermi level the density of states, per eV and atom and averaged over about 0.1 eV, is highest (0.66) at the lower end of that range. Within 1.5 eV of the Fermi level it is lowest (0.27) at +1.10 eV.", "The remaining notes are on the crystal's structure and ground state.", "The magnetic order is undecided, since the lowest states are too close to rank with confidence. DFT often gives a metal weak moments that the real one lacks, so this one's may not be real."]}, "run_times": {"this_property": ["Our DFT code, r²SCAN single point with density of states (7 atoms, 9×9×9 k-mesh, 17×17×17 k-mesh for the density of states, spin-polarised): 77 s on 16 vCPUs (AMD EPYC)."]}}